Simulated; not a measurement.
{"formula": "RbTl2In3Cl6", "space_group": "C2/m", "property": "electric field gradients and quadrupole couplings", "method": {"name": "r²SCAN+rVV10", "program": "dft", "known_error": "In our tests on 74 crystals, 83 quadrupole couplings of various elements lay typically 10% from the measured ones, and within 25% four times in five, though small ones can be far off."}, "notes": ["The gradients are for atoms at rest. Vzz is the tensor's principal value of largest size. A coupling is the size of eQVzz/h, for the isotope's tabulated quadrupole moment Q (Stone, IAEA, INDC(NDS)-0833, 2021). A site's number counts its element's sites in the structure's order.", "Spin–orbit coupling is left out, which can move the gradients at and beside Tl and In. In our tests it moved some heavy elements' by next to nothing, and Bi's in Bi₂Se₃ by over half.", "We haven't compared a gradient at Tl with measurement, so the known error doesn't cover it.", "The remaining notes are on the crystal's structure and ground state.", "Without spin–orbit coupling, the gap in r²SCAN+rVV10 of a halide of Tl or Pb is typically about 10% too narrow.", "With spin–orbit coupling a gap in r²SCAN+rVV10 is usually too narrow, so it needn't be nearer the real one than the gap without."], "caution": "Some of these results are doubtful; see the notes after them.", "structure": {"cell": {"a": 7.823, "b": 13.512, "c": 7.797, "beta": 109.44}, "sites": [["Rb", "2a", 0, 0, 0], ["Tl", "4g", 0, 0.3326, 0], ["In", "2d", 0, 0.5, 0.5], ["In", "4h", 0, 0.1658, 0.5], ["Cl", "4i", 0.2578, 0, 0.7542], ["Cl", "8j", 0.2448, 0.3313, 0.7433]], "relaxed_in": "r²SCAN+rVV10", "starting_structure": "a calculated one from the Alexandria database"}, "values": {"sites": {"Rb": {"Vzz_1e21_V_per_m2": -0.65, "asymmetry": 0.58, "isotope": "87Rb", "quadrupole_coupling_size_MHz": 2.11, "highest_NQR_line_MHz": 1.11}, "Tl": {"Vzz_1e21_V_per_m2": 1.14, "asymmetry": 0.27}, "In1": {"Vzz_1e21_V_per_m2": -0.36, "asymmetry": 0.44, "isotope": "115In", "quadrupole_coupling_size_MHz": 6.76, "highest_NQR_line_MHz": 1.11}, "In2": {"Vzz_1e21_V_per_m2": -0.23, "asymmetry": 0.9, "isotope": "115In", "quadrupole_coupling_size_MHz": 4.24, "highest_NQR_line_MHz": 0.658}, "Cl1": {"Vzz_1e21_V_per_m2": -1.33, "asymmetry": 0.07, "Vzz_axis": "along its bonds to In and Rb", "isotope": "35Cl", "quadrupole_coupling_size_MHz": 2.63, "highest_NQR_line_MHz": 1.31}, "Cl2": {"Vzz_1e21_V_per_m2": -1.03, "asymmetry": 0.21, "Vzz_axis": "along its bonds to In and Rb", "isotope": "35Cl", "quadrupole_coupling_size_MHz": 2.03, "highest_NQR_line_MHz": 1.02}}}, "ground_state": {"method": "r²SCAN+rVV10", "program": "dft", "energy_above_hull_meV_per_atom": 94, "magnetic_order": "none"}, "notes_on_the_results": {"notes": ["By Löwdin's projections, Cl1's p orbital along the axis of Vzz holds 1.86 electrons, and the two across it 1.81 each on average; Cl2's p orbital along the axis of Vzz holds 1.86 electrons, and the two across it 1.81 each on average. These counts move charge from anions to cations, so they compare only between sites with like neighbours, and to about 0.03 electron. In our tests an imbalance of under 0.2 electron followed the gradient poorly.", "Where the asymmetry is near 1, Vzz's sign and axis say little."]}, "run_times": {"this_property": ["r²SCAN+rVV10 single point with electric field gradients (12 atoms, 5×5×5 k-mesh): 10 s on 16 vCPUs (Intel Xeon).", "r²SCAN+rVV10 single point (12 atoms, 5×5×5 k-mesh): 15 s on 16 vCPUs (Intel Xeon).", "Together these used 6.7 vCPU-minutes."]}}